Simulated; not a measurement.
{"title": "Selective deposition: the packing of a layer of BuCCH [1-hexyne] on bare TiN(100)", "series": [{"series": "Selective deposition: a layer of BuCCH [1-hexyne] on each surface", "what_changes": "the surface"}, {"series": "Selective deposition: a layer of each inhibitor on bare TiN(100)", "what_changes": "the inhibitor"}], "layer": "a layer of C₆H₉ from BuCCH, held by C–Ti bonds", "equation": "BuCCH → C₆H₉* + ½ H₂", "notation": "A star marks what is bound to the surface.", "method": {"slab": "The slab was cut from the bulk crystal, with 4 atomic layers. The lowest 2 are held at the bulk's places. Its pattern was then repeated in a wider cell. For this record DFT relaxed all but the 80 held atoms of the slab's 160 (Ti₈₀N₈₀), in a periodic cell of 13.36 by 13.36 Å at 90° (1.78 nm²) that is 27.5 Å high.", "dft": "Plane-wave PAW DFT, with a cutoff of 510 eV (around which the plane waves fade out), a 2×2 mesh of k-points shifted from Γ by 0.5 and 0.5 of a step, Gaussian smearing of 0.2 eV and a dipole correction. Each gas is one molecule in a box, at the same cutoff. Structures were converged on r²SCAN+rVV10's own forces, nearly always to 0.04 eV/Å, and to 0.1 unless a doubt says otherwise, by our optimiser, in which a learned potential only chooses the next point. Each energy is then a single point with a search for lower electronic states, magnetic ones included. The values in optB88-vdW, rev-vdW-DF2 and RPBE are such single points on r²SCAN+rVV10's structures, and not those methods' own minima or saddles. RPBE has no dispersion term, so can put a state that dispersion binds, as it does a large adsorbed molecule, far too high.", "form": "Its form is the product of a first reaction on the clean face: scission of its C–H bond on the face's metal atoms. Our rule on r²SCAN+rVV10's rates picked it as the likeliest to last, of the forms that were calculated. The hydrogen that it leaves on the face is taken to go as H₂, with no barrier calculated. The fragment may well go on to lose more, which this layer leaves out.", "search": "Molecules were added one at a time, from 1077 starts in all, which the potential PET-MAD (PET-MAD-S 1.6, learned from r²SCAN without spin), with D3(BJ) added, relaxed and ranked. The molecules could change their sites, and evenly spaced starts were tried too. The best were also annealed from 450 K with a second learned potential. At each listed coverage DFT took a few steps from the best few of each search, and relaxed the lowest. A lower packing may exist."}, "known_errors": ["This method's transition states missed our check against measurements: r²SCAN+rVV10 put 18 of 19, mostly of small molecules on silicon and metals, lower against the gas than experiments do, and was off by 0.38 eV on average (76% of their mean size, or 3.7 decades in a rate at 250 °C), and rev-vdW-DF2 by 0.30 eV (59%). A second check judged r²SCAN+rVV10's mean errors by pass marks that we fixed beforehand. Its measurements are mostly of small molecules, and its desorptions mostly of weakly bound ones, near 200 K. The 55 free-energy barriers to desorption from metals were 22% off, mostly too high, which passes, but is no better than guessing one value for all (rev-vdW-DF2 was 30% off, mostly too low, and misses). Without Au and Ag r²SCAN+rVV10's error is 32%, which would miss. The 31 on bare oxides and graphite were 18% off, which passes (rev-vdW-DF2 was 29% off, and misses). The 20 prefactors of desorption were 1.5 decades off, mostly too high, which only just passes, but is no better than guessing one value for all. The 16 free-energy barriers to a first reaction on metals were 26% off, mostly too low, which misses (rev-vdW-DF2 was 26% off, mostly too low, and misses). The 14 free-energy barriers to a layer's decomposition on metals were 51% off, mostly too high, which misses, and is no better than guessing one value for all (rev-vdW-DF2 was 50% off, and misses). The worst was four times too high, in a perfect layer that left its fragments no free site, and 3 more layers gave no value. The 10 chances that a precursor reacts at a collision were 4.2 decades off, too high in 8, which misses, and is no better than guessing one value for all (rev-vdW-DF2 was 4.0 decades off, too high in 8, and misses). About half of those references are our estimates from the dose that saturates a face, whereas the calculation is for its best site. The 12 chances that H₂ or CH₄ reacts at a collision with a metal were 1.6 decades off, too high in 12, which passes (rev-vdW-DF2 was 1.0 decades off, too high in 10, and passes). The 43 full layers' densities were 27% off, which misses. On metals the outcome was right for 42 of 43 molecules that react on heating, and 18 of 27 that leave whole, which misses. Another 5 of its slowest cases hadn't ended. No rate was checked for a precursor of Mo, Ru or Hf, on a native oxide, or for any precursor on a layer.", "Of 30 random early layers that were searched again, twice as hard and from another seed, 28 (nine on conductors) were compared in r²SCAN+rVV10, as the other two had since been given another form. The full layer's count changed in 10 (36%), by one molecule in seven and by two in three, so its density is rough. At the same coverage the mean energy of adding moved by 0.05 eV on average (4% of its mean size), either way. The first molecule's moved by over 0.1 eV in five, and by 0.69 eV (32%) at most.", "Every molecule takes one form, that of the first on the clean face, and counts only if it lies about as close to the face as that. Later reactions, such as further bonds to the face or cross-links, are left out, as are the barriers to adding each molecule. The cell holds a whole number of molecules, so the density comes in steps of 0.56 per nm². A real layer has disorder and gaps that so small a cell can't show.", "Energies are electronic ones, extrapolated to no smearing, with no zero-point, thermal or entropy terms and no spin–orbit coupling. They hold for this slab and coverage, and the slab's size wasn't varied for this case.", "These are calculated steps on ideal slabs, and no forecast of whether or where a film grows, even where the methods agree. A rule that we built on such steps called 22 of 50 published cases of selective deposition rightly (44%), where always saying “no selectivity” gets 25."], "doubts": ["Some of these results are doubtful; see the notes after them."], "coverages": {"about": "An energy of adding is the equation's, for each molecule that was added since the row before, and is negative where that is favourable. Heights are those of each molecule's top atom above the clean face's four highest heavy atoms. The hidden share and the widest opening (a circle's diameter) are of the molecules' van der Waals spheres, seen from straight above. The spacing is the mean distance to the nearest molecule's foot. Charges are Bader's, for each molecule's largest fragment. All but the energies are r²SCAN+rVV10's.", "in_order": [{"molecules": 0, "per_nm2": 0.0, "dipole_e_Å": -0.25, "work_function_eV": 2.81}, {"molecules": 1, "per_nm2": 0.6, "energy_of_adding_eV": {"r²SCAN+rVV10": -0.82, "rev-vdW-DF2": -0.55, "optB88-vdW": -0.74, "RPBE": 0.3}, "bonds_to_the_face": {"C–Ti": {"for_each_molecule": 1.0, "mean_Å": 2.1}}, "heights_Å": [5.5], "spacing_Å": 13.4, "hidden_share": 0.17, "widest_opening_Å": 12.1, "charge_e": -0.69, "dipole_e_Å": -0.41, "work_function_eV": 2.96}, {"molecules": 2, "per_nm2": 1.1, "bonds_to_the_face": {"C–Ti": {"for_each_molecule": 1.0, "mean_Å": 2.12}}, "heights_Å": [4.9, 5.0], "spacing_Å": 6.5, "hidden_share": 0.36, "widest_opening_Å": 8.5, "charge_e": -0.69, "dipole_e_Å": -0.6, "work_function_eV": 3.14}, {"molecules": 3, "per_nm2": 1.7, "bonds_to_the_face": {"C–Ti": {"for_each_molecule": 1.0, "mean_Å": 2.1}}, "heights_Å": [5.0, 5.2, 5.4], "spacing_Å": 5.9, "hidden_share": 0.53, "widest_opening_Å": 6.3, "charge_e": -0.67, "dipole_e_Å": -0.64, "work_function_eV": 3.18}, {"molecules": 4, "per_nm2": 2.2, "bonds_to_the_face": {"C–Ti": {"for_each_molecule": 1.0, "mean_Å": 2.11}}, "heights_Å": [5.0, 5.0, 5.0, 5.1], "spacing_Å": 5.8, "hidden_share": 0.71, "widest_opening_Å": 4.1, "charge_e": -0.66, "dipole_e_Å": -0.82, "work_function_eV": 3.34}, {"molecules": 6, "per_nm2": 3.4, "bonds_to_the_face": {"C–Ti": {"for_each_molecule": 1.0, "mean_Å": 2.09}}, "heights_Å": [4.9, 5.0, 5.0, 5.0, 5.5, 5.9], "spacing_Å": 4.3, "hidden_share": 0.97, "widest_opening_Å": 0.6, "charge_e": -0.63, "dipole_e_Å": -0.92, "work_function_eV": 3.44}, {"molecules": 7, "per_nm2": 3.9, "bonds_to_the_face": {"C–Ti": {"for_each_molecule": 1.3, "mean_Å": 2.19}}, "heights_Å": [5.1, 5.4, 5.5, 5.6, 7.7, 8.1, 8.7], "spacing_Å": 3.9, "hidden_share": 0.96, "widest_opening_Å": 1.1, "charge_e": -0.62, "dipole_e_Å": -0.85, "work_function_eV": 3.34}, {"molecules": 8, "per_nm2": 4.5, "bonds_to_the_face": {"C–Ti": {"for_each_molecule": 1.1, "mean_Å": 2.13}}, "heights_Å": [5.2, 5.5, 5.9, 6.0, 8.2, 8.4, 8.4, 8.9], "spacing_Å": 3.7, "hidden_share": 0.98, "widest_opening_Å": 0.8, "charge_e": -0.6, "dipole_e_Å": -0.86, "work_function_eV": 3.35}, {"molecules": 9, "per_nm2": 5.0, "bonds_to_the_face": {"C–Ti": {"for_each_molecule": 1.0, "mean_Å": 2.06}}, "heights_Å": [5.2, 7.9, 8.3, 8.3, 8.4, 8.6, 8.7, 8.8, 8.9], "spacing_Å": 4.1, "hidden_share": 0.99, "widest_opening_Å": 0.4, "charge_e": -0.57, "dipole_e_Å": -1.08, "work_function_eV": 3.56}, {"molecules": 10, "per_nm2": 5.6, "is": "the full layer", "bonds_to_the_face": {"C–Ti": {"for_each_molecule": 1.0, "mean_Å": 2.06}}, "heights_Å": [8.3, 8.4, 8.5, 8.5, 8.6, 8.6, 8.7, 8.7, 8.8, 8.9], "spacing_Å": 4.2, "hidden_share": 1.0, "widest_opening_Å": 0.0, "charge_e": -0.56, "dipole_e_Å": -1.09, "work_function_eV": 3.55}, {"molecules": 11, "per_nm2": 6.2, "is": "one more than the full layer", "bonds_to_the_face": {"C–Ti": {"for_each_molecule": 1.0, "mean_Å": 2.05}}, "heights_Å": [8.7, 8.7, 8.8, 9.0, 9.0, 9.0, 9.1, 9.1, 9.2, 9.2, 9.2], "spacing_Å": 3.7, "hidden_share": 1.0, "widest_opening_Å": 0.2, "charge_e": -0.55, "dipole_e_Å": -1.01, "work_function_eV": 3.47}]}, "full_layer": {"criterion": "By our own criterion the layer is full once further molecules would each gain over 0.5 eV less than the first, on average. That is the least limit that we use.", "molecules": 10, "per_nm2": 5.6, "count_by_each_method_among_the_listed_coverages": {"r²SCAN+rVV10": 10, "rev-vdW-DF2": 10, "optB88-vdW": 10, "RPBE": 9}}, "values": [{"quantity": "the energy of adding the first molecule", "eV": {"r²SCAN+rVV10": -0.82, "rev-vdW-DF2": -0.55, "optB88-vdW": -0.74, "RPBE": 0.3}, "agreement": "The slab's 3 methods with dispersion agree on the sign, and span 0.27 eV, or 33% of r²SCAN+rVV10's value. RPBE, without dispersion, has the opposite sign to r²SCAN+rVV10."}, {"quantity": "the mean energy of adding a molecule, up to the full layer", "eV": {"r²SCAN+rVV10": -0.71, "rev-vdW-DF2": -0.51, "optB88-vdW": -0.78, "RPBE": 0.49}, "agreement": "The slab's 3 methods with dispersion agree on the sign, and span 0.27 eV, or 38% of r²SCAN+rVV10's value. RPBE, without dispersion, has the opposite sign to r²SCAN+rVV10."}], "notes": ["On a 3×3 mesh of k-points, r²SCAN+rVV10 moves the first molecule's energy by -0.04 eV (5%).", "On a 3×3 mesh of k-points, r²SCAN+rVV10 moves the full layer's mean energy by -0.02 eV (3%).", "optB88-vdW's values are less sure, since the program warned of the cell with 7 molecules, the cell with 8 molecules, the cell with 9 molecules, the cell with 10 molecules, the cell with 11 molecules and the layer with a hole (density in vacuum).", "rev-vdW-DF2's values are less sure, since the program warned of the cell with 7 molecules, the cell with 8 molecules, the cell with 9 molecules, the cell with 10 molecules, the cell with 11 molecules and the layer with a hole (density in vacuum).", "RPBE's values are less sure, since the program warned of the cell with 7 molecules, the cell with 8 molecules, the cell with 9 molecules, the cell with 10 molecules, the cell with 11 molecules and the layer with a hole (density in vacuum)."], "structure": {"about": "The full layer as r²SCAN+rVV10 relaxed it, in Å, without the hydrogens on carbon. The vacuum lies along +z.", "cell_in_the_plane": [[13.36, 0.0], [0.0, 13.36]], "molecules": ["C 6.65 -0.20 14.57; C 6.70 -0.81 15.63; C 6.80 -1.61 16.84; C 7.37 -0.88 18.06; C 7.54 -1.81 19.25; C 8.22 -1.15 20.44", "C 8.10 3.78 14.55; C 8.33 3.12 15.56; C 8.59 2.26 16.70; C 9.28 2.95 17.87; C 9.46 2.01 19.06; C 10.13 2.67 20.26", "C 9.52 7.76 14.54; C 9.87 7.08 15.50; C 10.26 6.20 16.59; C 10.94 6.91 17.76; C 11.19 5.95 18.92; C 11.86 6.59 20.12", "C 1.53 10.35 14.54; C 1.86 9.63 15.48; C 2.24 8.73 16.55; C 3.05 9.38 17.67; C 3.35 8.40 18.80; C 4.01 9.06 20.01", "C 12.06 2.42 14.56; C 12.22 1.74 15.57; C 12.42 0.86 16.70; C 13.07 1.51 17.92; C 13.22 0.53 19.08; C 13.86 1.15 20.32", "C 0.16 6.34 14.54; C 0.44 5.63 15.50; C 0.75 4.74 16.60; C 1.44 5.42 17.79; C 1.64 4.46 18.96; C 2.32 5.11 20.16", "C 5.54 9.04 14.53; C 5.91 8.33 15.47; C 6.32 7.45 16.54; C 7.01 8.16 17.71; C 7.28 7.22 18.87; C 7.94 7.90 20.06", "C 2.67 1.10 14.57; C 2.77 0.45 15.60; C 2.92 -0.39 16.77; C 3.56 0.30 17.98; C 3.71 -0.64 19.17; C 4.34 0.02 20.39", "C 4.12 5.08 14.55; C 4.37 4.39 15.54; C 4.67 3.51 16.65; C 5.37 4.19 17.83; C 5.56 3.24 19.01; C 6.25 3.89 20.20", "C 10.64 11.84 14.56; C 10.60 11.44 15.72; C 10.61 10.97 17.09; C 12.00 10.58 17.60; C 11.97 10.27 19.09; C 13.35 9.94 19.65"], "atoms_of_the_face_that_they_are_bonded_to": "Ti 2.66 1.35 12.52; Ti 1.33 10.70 12.52; Ti 6.67 0.02 12.52; Ti 0.00 6.69 12.51; Ti 5.34 9.37 12.51; Ti 10.68 12.03 12.51; Ti 12.01 2.69 12.52; Ti 4.00 5.36 12.51; Ti 9.35 8.03 12.51; Ti 8.01 4.03 12.51"}, "notes_on_the_results": {"doubts": ["At 200 °C, with the inhibitor at 100 Pa and what it gives off at 0.1 Pa, this layer's free energy is about 0.5 eV a cell above that of a layer of 6 molecules, by r²SCAN+rVV10 and a lone molecule's thermal terms. So it would fill only with more of the inhibitor, or less of that gas.", "The program warned of the cell with 7 molecules (density in vacuum).", "The program warned of the cell with 8 molecules (density in vacuum).", "The program warned of the cell with 9 molecules (density in vacuum).", "The program warned of the cell with 10 molecules (density in vacuum).", "The program warned of the cell with 11 molecules (density in vacuum).", "The program warned of the layer with a hole (density in vacuum)."]}, "run_times": ["search for a layer's packing with the learned potential PET-MAD and D3(BJ), 12 runs (175 to 340 atoms): 561 to 2,388 s each on 32 vCPUs (AMD EPYC).", "r²SCAN+rVV10 relaxation, with the learned potential PET-MAD choosing the steps, 3 runs (160 to 295 atoms): 149 to 904 s each on 16 vCPUs (AMD EPYC).", "r²SCAN+rVV10 single point, with a search for lower electronic states, 12 runs (160 to 310 atoms): 847 to 4,446 s each on 16 vCPUs (AMD EPYC, Intel Xeon).", "anneals by molecular dynamics, and relaxations with a learned potential, and not DFT, 10 runs (175 to 325 atoms): 56 to 247 s each on one shared H100.", "r²SCAN+rVV10 start of a relaxation, with the learned potential PET-MAD choosing the steps, 45 runs (175 to 310 atoms): 197 to 1,911 s each on 16 vCPUs (AMD EPYC, Intel Xeon).", "r²SCAN+rVV10 start of a relaxation, with the learned potential PET-MAD choosing the steps, 5 runs (325 atoms): 247 to 752 s each on 32 vCPUs (Intel Xeon).", "r²SCAN+rVV10 single point, with a search for lower electronic states, 4 runs (160 to 325 atoms): 996 to 2,923 s each on 32 vCPUs (Intel Xeon).", "r²SCAN+rVV10 relaxation of a molecule in the DFT code, with the learned potential PET-MAD choosing the steps, 2 runs (2 to 16 atoms): 13 to 23 s each on 8 vCPUs (AMD EPYC).", "r²SCAN+rVV10 single point of a molecule in the DFT code, with a search for lower electronic states, 2 runs (2 to 16 atoms): 14 to 41 s each on 8 vCPUs (AMD EPYC).", "search for a layer's weakest molecule with the learned potential PET-MAD and D3(BJ) (310 atoms): 328 s on 16 vCPUs (AMD EPYC).", "rev-vdW-DF2 single point, with a search for lower electronic states, 11 runs (160 to 310 atoms): 319 to 1,417 s each on 16 vCPUs (AMD EPYC, Intel Xeon).", "optB88-vdW single point, with a search for lower electronic states, 11 runs (160 to 310 atoms): 467 to 1,790 s each on 16 vCPUs (AMD EPYC, Intel Xeon).", "RPBE single point, with a search for lower electronic states, 11 runs (160 to 310 atoms): 445 to 1,448 s each on 16 vCPUs (AMD EPYC, Intel Xeon).", "rev-vdW-DF2 single point, with a search for lower electronic states (325 atoms): 429 s on 32 vCPUs (Intel Xeon).", "optB88-vdW single point, with a search for lower electronic states (325 atoms): 320 s on 32 vCPUs (AMD EPYC).", "RPBE single point, with a search for lower electronic states (325 atoms): 308 s on 32 vCPUs (Intel Xeon).", "rev-vdW-DF2 single point of a molecule in the DFT code, with a search for lower electronic states, 2 runs (2 to 16 atoms): 14 to 91 s each on 8 vCPUs (AMD EPYC, Intel Xeon).", "optB88-vdW single point of a molecule in the DFT code, with a search for lower electronic states, 2 runs (2 to 16 atoms): 14 to 93 s each on 8 vCPUs (AMD EPYC, Intel Xeon).", "RPBE single point of a molecule in the DFT code, with a search for lower electronic states, 2 runs (2 to 16 atoms): 7 to 45 s each on 8 vCPUs (AMD EPYC, Intel Xeon)."]}